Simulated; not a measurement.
{"formula": "C12H9NO4S2", "space_group": "P-1", "property": "spin–orbit splittings at the band edges", "method": {"name": "r²SCAN with spin–orbit coupling", "program": "dft", "known_error": "In our tests on 11 semiconductors with no atom heavier than tellurium, r²SCAN's split-off energies were typically 5% under the measured ones (in Carrier and Wei, arXiv:cond-mat/0403409), while its gaps are usually too narrow, and its spin splittings have had only one test against measurement (Sakano et al., arXiv:1205.3005)."}, "notes": ["The bands, and so the gap, were made self-consistent with spin–orbit coupling, with no atom moved.", "The crystal has an inversion, which with time reversal keeps every level twofold, so no band's spins are split.", "Coordinates of k are in the reciprocal axes of the conventional cell.", "The remaining notes are on the crystal's structure and ground state.", "In a crystal of molecules, the gap in r²SCAN+rVV10 was typically 35 to 45% narrower than by G₀W₀ in our tests."], "structure": {"cell": {"a": 7.899, "b": 8.155, "c": 11.198, "alpha": 104.43, "beta": 92.49, "gamma": 122.3}, "sites": [["C", "2i", -0.0038, 0.2098, 0.3587], ["C", "2i", 0.0516, 0.5308, 0.6621], ["C", "2i", 0.0752, 0.4013, 0.3437], ["C", "2i", 0.2036, 0.9099, 0.6266], ["C", "2i", 0.1711, 0.8961, 0.143], ["C", "2i", 0.2045, 0.0859, 0.2029], ["C", "2i", 0.2123, 0.8537, 0.0242], ["C", "2i", 0.253, 0.651, 0.6493], ["C", "2i", 0.275, 0.2324, 0.1404], ["C", "2i", 0.2792, -0.0022, 0.9619], ["C", "2i", 0.3279, 0.838, 0.6297], ["C", "2i", 0.3076, 0.1849, 0.0189], ["H", "2i", -0.0091, 0.3815, 0.6717], ["H", "2i", 0.1128, 0.7816, 0.19], ["H", "2i", 0.1896, 0.7071, 0.9811], ["H", "2i", 0.2595, 0.057, 0.6149], ["H", "2i", 0.3493, 0.5943, 0.6519], ["H", "2i", 0.3113, -0.0337, 0.869], ["H", "2i", 0.3574, 0.2957, 0.9689], ["H", "2i", 0.3904, 0.5529, 0.4078], ["H", "2i", 0.4835, 0.9288, 0.6171], ["O", "2i", 0.0388, 0.9186, 0.3722], ["O", "2i", 0.2305, 0.5148, 0.1133], ["O", "2i", 0.3464, 0.2763, 0.4484], ["O", "2i", 0.4318, 0.3815, 0.7746], ["N", "2i", 0.2851, 0.5276, 0.3368], ["S", "2i", 0.1543, 0.1188, 0.3585], ["S", "2i", 0.3479, 0.4907, 0.2003]], "relaxed_in": "r²SCAN+rVV10", "starting_structure": "a measured one from the Crystallography Open Database"}, "values": {"r²SCAN_gap_without_the_coupling_eV": 3.82, "r²SCAN_gap_with_the_coupling_eV": 3.82, "valence_top_at": "zone-boundary point k = (0, 0.5, 0)", "conduction_bottom_at": "zone-boundary point k = (0.5, −0.5, 0)", "valence_spin_splitting_meV": 0, "valence_spin_splitting_coefficient_α_eV_Å": 0, "conduction_spin_splitting_meV": 0, "conduction_spin_splitting_coefficient_α_eV_Å": 0}, "ground_state": {"method": "r²SCAN+rVV10", "program": "dft", "energy_above_hull_meV_per_atom": 294, "magnetic_order": "none"}, "notes_on_the_results": {"notes": ["Without the coupling, neither edge is a threefold level that lies clear of the other bands, so no split-off energy is given.", "The remaining notes are on the crystal's structure and ground state.", "Its volume ends 5% smaller than in the measured structure from which it began. The calculation leaves out thermal and zero-point expansion."]}, "run_times": {"this_property": ["r²SCAN single point, 2 runs (56 atoms): 12 s (18 k-points) and 29 s (75 k-points) on 16 vCPUs (Intel Xeon).", "r²SCAN single point with band energies, 3 runs (56 atoms, 18 k-points): from 22 s (bands at 15 k-points) to 46 s (bands at 90 k-points) on 16 vCPUs (Intel Xeon), summing to 1.8 min.", "r²SCAN+SOC single point with band energies (56 atoms, 18 k-points, with a search for the band edges over many further k-points): 31 s on 16 vCPUs (Intel Xeon).", "Together these used 48 vCPU-minutes."]}}